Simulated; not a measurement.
{"formula": "ScHfCoRu", "space_group": "F-43m", "property": "orbital make-up of the electronic states", "method": {"name": "r²SCAN, with Löwdin's projections of the states", "program": "our DFT code", "known_error": "In our tests on 61 crystals, our DFT code and VASP agreed within 0.05 eV on a centre and 1 point on a share nine times in ten, but another choice of orbitals often changes a share by 10 to 60% of itself, and typically moves a centre by 0.1 eV, or by 0.3 for an early metal's d and 0.7 for a metal's p."}, "notes": ["Our DFT code projects the states on free atoms' orbitals, made orthogonal by Löwdin's method, and our own script averages over energy, so counts and shares are approximate.", "A shell's centre is the mean energy of the middle 80% of its filled states, over all its element's atoms, and its marks are the means around their 10% and 90% points. Its count includes its share of the bonds, so a formally empty shell has one too.", "Energies are from the Fermi level, and states are counted down to −12 eV, or −17 for Sc 3d and Hf 5d. A shell may have gaps between its marks, so its centre is a mean and needn't be a level. Weight in a distant band can pull a mark far out, and the centre too.", "Densities of states are of both spins, and are converged to about 5%, except beside narrow peaks and in dips. Those at the Fermi level are averaged over about 0.1 eV, so beside a steep edge they take in its tail.", "The rest of the states lies in shells that aren't named, such as most elements' outer s, or in no orbital, as between the atoms. Most metals' empty p shells aren't projected on, so their neighbours' counts and shares take in part of that weight.", "The d shell of Sc is wide enough to take in part of the neighbours' states, so its weight in the filled states and at the Fermi level can be too high.", "These states are calculated without spin–orbit coupling, which would split Hf 5d.", "The remaining notes are on the crystal's structure and ground state.", "r²SCAN puts the magnetic metals Cr, Fe and Co too low in energy beside many of their compounds, so one that has been made can seem unstable, most of all where that element is among its competing phases.", "r²SCAN can give a metal moments that are too large, or that the real one lacks, and can choose the wrong order."], "caution": "The crystal's structure or ground state is in some doubt; see the notes after the results.", "structure": {"cell": {"a": 6.364}, "sites": [["Sc", "4a", 0, 0, 0], ["Hf", "4b", 0.5, 0.5, 0.5], ["Co", "4c", 0.25, 0.25, 0.25], ["Ru", "4d", 0.75, 0.75, 0.75]], "relaxed_in": "r²SCAN", "starting_structure": "a calculated one from the Alexandria database"}, "values": {"filled_shells": {"Sc 3d": {"electrons_per_atom": 1.9, "centre_eV": -2.21, "lower_mark_eV": -4.0, "upper_mark_eV": -0.8}, "Hf 5d": {"electrons_per_atom": 3.0, "centre_eV": -2.45, "lower_mark_eV": -4.0, "upper_mark_eV": -0.8}, "Co 3d": {"electrons_per_atom": 7.9, "centre_eV": -1.93, "lower_mark_eV": -3.3, "upper_mark_eV": -1.0}, "Ru 4d": {"electrons_per_atom": 7.5, "centre_eV": -2.44, "lower_mark_eV": -3.8, "upper_mark_eV": -1.2}}, "states_at_the_fermi_level_per_eV_per_atom": 0.29, "mean_states_per_eV_per_atom_in_ranges_from_the_fermi_level": {"−1.5 to 0 eV": 1.03, "−0.3 to 0 eV": 0.23, "0 to 0.3 eV": 0.33, "0 to 1.5 eV": 0.55}, "shares_at_the_fermi_level_percent": {"Hf 5d": 21, "Ru 4d": 18, "Co 3d": 15, "Sc 3d": 14, "the rest": 31}, "states_at_the_fermi_level_per_eV_per_atom_of_its_element": {"Sc 3d": 0.17, "Hf 5d": 0.25, "Co 3d": 0.18, "Ru 4d": 0.22}}, "ground_state": {"method": "r²SCAN", "program": "our DFT code", "energy_above_hull_meV_per_atom": 22, "magnetic_order": "antiferromagnetic"}, "notes_on_the_results": {"notes": ["Within 1.5 eV of the Fermi level the density of states, per eV and atom and averaged over about 0.1 eV, is highest (1.92) at −1.30 eV. Within 1.5 eV of the Fermi level it is lowest (0.19) at −0.25 eV.", "The remaining notes are on the crystal's structure and ground state.", "In its magnetic order, a distortion strains the crystal by up to 0.2%, which is averaged out in the structure that is given."]}, "run_times": {"this_property": ["Our DFT code, r²SCAN single point with density of states (8 atoms, 384 k-points, 2,475-point k-mesh for the density of states, spin-polarised): 63 s on 16 vCPUs (Intel Xeon)."]}}